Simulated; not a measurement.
{"property": "core-level binding energies and their shifts (XPS)", "surface": "fluorinated wurtzite ZnO(10-10), with 11.9 F per nm²", "species": "HCOOH (formic acid), adsorbed whole. 1 of its O is bonded to 1 Zn of the surface. It donates 1 hydrogen bond.", "structure_from": "r²SCAN+rVV10 in our DFT code relaxed it, after a search with a learned potential. It's the lowest structure found in which the adsorbate stays whole, but the search also met a lower product of a reaction. In that functional it lies at -1.21 eV from the clean slab and the free adsorbate.", "series": ["Core levels after adsorption of HCOOH on fluorinated crystalline oxides, changing the oxide", "Core levels after adsorption of HCOOH on wurtzite ZnO(10-10), changing how the surface is ended"], "slab": "The slab was cut from the bulk crystal, with 4 bilayers, of which the lowest 2 are held. Some of the top layer's O were each exchanged for two F, at places that were sought with the learned potential PET-MAD and ranked in r²SCAN+rVV10. That layer is an oxyfluoride, with about a quarter of the F below the surface. Its back has the same ending, which is held too. Here its cell has 32 F, 64 Zn, 50 O, C and 2 H in all, on 1.34 nm², which makes 0.75 of the added species per nm². The clean face is metastable, as a rearranged form of a slab of 144 atoms lies about 1.6 eV lower in r²SCAN+rVV10.", "definition": "A binding energy is the energy that takes one electron out of that atom's core shell, with the other electrons relaxed and the nuclei held, as in the main line of an X-ray photoelectron spectrum (XPS). It counts from the clean face's vacuum level, with the substrate's own lines held where they are on the clean face, as spectra are aligned in practice. A measured spectrum counts from the sample's Fermi level, and so lies several eV lower, so it's the distances between the lines here, the substrate's included, that compare with one. A shift is this line less the other, so that a positive one is a higher binding energy. Its initial-state part is the change in the depth of the shell's Kohn–Sham level without a hole, and its final-state part is the rest, which is negative where the hole is better screened. Satellites, multiplets and vibrations are left out.", "method": "Plane-wave PAW DFT in VASP 6.6.1, in r²SCAN, HSE06 and PBEsol, all on that one structure, with a cutoff of 450 eV, real-space projectors, Gaussian smearing of 0.05 eV, the Γ point, and the Coulomb kernel cut off across the vacuum. The PAW files are F, Zn, O, C and H. Each energy is the difference of two self-consistent total energies, with and without the hole (ΔSCF). The hole is spherical and has no spin, and the rest of the core is frozen. The runs have no spin. The electron leaves the slab. Our own classical correction turns the thin slab, with a hole in every cell, into a thick solid with one hole. It treats the hole as a charge in a layered dielectric (after Komsa and Pasquarello, Phys. Rev. Lett. 110, 095505, 2013), whose permittivity is the slab's own answer to a field in r²SCAN. With a hole the bands' fillings are held, with few or no empty bands, so VASP's warnings of too few bands and of their order are expected. The energy is minimised until a step gains under 3 meV, or for at most 16 steps (twice, if those still gain over 30), in PBEsol from the ground state's orbitals, and then in each other functional from the last one's. That aims at the state which grows out of the ground state, though where the hole pulls an empty level down, electrons can drift into it. Charges are Bader's, from critic2, and count the hole's own. They're only a rough guide to a shift, since a hole makes its atom's basin swell, and the border between two atoms of one element moves easily. So a species' gain of Bader electrons overstates what the hole draws from the slab, most of all where its atom is bonded to the surface. A bond here is a distance within about 0.4 Å of the sum of two covalent radii.", "scale": "The calculation gives only differences, so each functional is made to match one measured line of each element, which no shift depends on: O 1s at 539.9 eV in H2O gas (as given by Ozaki et al., 2016); C 1s at 290.84 eV in CH4 gas (as given by Wang and Chong, 2025); Zn 2p3/2 at 1021.8 eV from the Fermi level in zinc (as given by the X-Ray Data Booklet), with HSE06 made to match r²SCAN on ZnMe2 gas instead. ", "known_errors": "Our lab check was on OH, water and small molecules on oxides, half of them on TiO₂. r²SCAN missed 14 measured shifts between two lines of one element in one sample by 0.30 eV on average, or 11% of their mean size (HSE06 by 0.31 eV and PBEsol by 0.29 eV), and by 1.1 at most, and had the right sign in 14 of the 14 of 0.2 eV or more. It missed 4 distances between lines of unlike elements by 0.34 eV on average, or 0.16% (HSE06 by 0.26 eV and PBEsol by 0.53 eV), and by 0.5 at most. That met our own marks. It had no case like this one, with such a species on this sort of substrate, so these values' errors may be larger. The scale of Zn is set in a metallic crystal, and carries over to other materials less well. On such scales r²SCAN's binding energies of gases were off from measurements by -0.1 to +0.1 eV for Sn, -1.2 to -0.3 eV for Ti, -1.1 to -0.3 eV for Cr, +0.3 to +0.4 eV for Fe and +0.2 to +0.9 eV for Co (at most 0.3%), and no other element was tested. A distance between such a line and another element's has that error too, and shifts between like compounds should be surer. On the molecules by which we chose the PAW files, r²SCAN's shifts differed on average from those of all-electron PySCF, whose whole core relaxes, by 0.03 eV for O (2%; 8 molecules; 0.05 eV in the final-state part alone), 0.05 eV for C (1%; 10 molecules; 0.03 eV in the final-state part alone) and 0.14 eV for Zn (6%; 3 molecules; 0.29 eV in the final-state part alone). In tests on a few insulators and semiconductors, a line moved by 0.03 eV on average and 0.16 at most with the holes twice as far apart, at the same coverage (21 holes, in PBEsol); by 0.03 eV on average and 0.10 at most with a thicker slab (9 holes, in PBEsol); by 0.01 eV on average and 0.08 at most with a finer k-mesh (15 holes, in PBEsol); by 0.03 eV on average and 0.13 at most with a cutoff of 600 eV and exact projectors (9 holes, in r²SCAN). Between our thin slabs of one compound, the distance of the substrate's own lines from each other varies by up to about 0.4 eV (0.7 in SrTiO₃). No shift of a surface species from a free molecule was checked against measurements, and such a one also has the error of the face's vacuum level. The lines are for this coverage, and include the field of the species in the other cells. In three PBEsol tests outside metals, a quarter of the coverage moved a line by 0.14 to 0.37 eV, or 14 to 27% of the species' change to the vacuum level. A line also depends on its structure: bonds 0.02 Å shorter moved one molecule's Hf 4f by 0.22 eV.", "substrate": {"about": "Its own lines are of a hole on one atom near the clean slab's middle, which is only 6 Å under its outermost atoms, moved by their initial-state shifts to the mean of that element's atoms there.", "binding_energy_eV": {"Zn 2p3/2": {"r²SCAN": 1027.9, "HSE06": 1028.14, "PBEsol": 1027.7}, "O 1s": {"r²SCAN": 537.17, "HSE06": 537.24, "PBEsol": 537.19}}, "standard_deviation_of_those_atoms'_levels_in_r²SCAN_eV": {"Zn": 0.08, "O": 0.09}, "electronic_permittivity_in_the_slab's_middle_in_r²SCAN": 4.3, "change_of_the_vacuum_level_from_the_clean_face's_in_r²SCAN_eV": -0.48}, "lines": [{"line": "O 1s", "atom": "O1", "which_is": "O in HCOOH, bonded to C, and to Zn of the surface", "atoms_like_it_with_itself": 1, "bond_lengths_ang": {"C": [1.23], "surface Zn": [2.11]}, "height_over_the_clean_face's_outermost_heavy_atom_ang": -0.3, "binding_energy_eV": {"r²SCAN": 539.2, "HSE06": 539.26, "PBEsol": 539.09}, "shifts": [{"from": "the substrate's own line", "eV": {"r²SCAN": 2.03, "HSE06": 2.02, "PBEsol": 1.9}, "initial-state_part_in_r²SCAN_eV": 0.37, "final-state_part_in_r²SCAN_eV": 1.66}, {"from": "free HCOOH's O bonded to C", "eV": {"r²SCAN": 0.32, "HSE06": 0.39, "PBEsol": 0.13}, "initial-state_part_in_r²SCAN_eV": 2.06, "final-state_part_in_r²SCAN_eV": -1.74}], "in_r²SCAN": {"bader_charge_without_and_with_the_hole_e": [-1.23, -0.71], "species'_gain_of_bader_electrons_with_the_hole": 0.16, "correction_for_the_hole's_images_already_included_eV": 2.8}}, {"line": "C 1s", "atom": "C2", "which_is": "C in HCOOH, bonded to H and 2 O", "atoms_like_it_with_itself": 1, "bond_lengths_ang": {"H": [1.09], "O": [1.23, 1.29]}, "height_over_the_clean_face's_outermost_heavy_atom_ang": 0.9, "doubt": "Its energy was slow to settle, probably as electrons drifted into a level that the hole pulls down. So every functional's value may include some or all of that transfer, and a measured line may be split, or lie higher. ", "binding_energy_eV": {"r²SCAN": 295.58, "HSE06": 296.07, "PBEsol": 295.34}, "shifts": [{"from": "free HCOOH's C bonded to H and 2 O", "eV": {"r²SCAN": -0.14, "HSE06": 0.15, "PBEsol": -0.25}, "initial-state_part_in_r²SCAN_eV": 1.81, "final-state_part_in_r²SCAN_eV": -1.95}], "in_r²SCAN": {"bader_charge_without_and_with_the_hole_e": [1.63, 0.49], "species'_gain_of_bader_electrons_with_the_hole": 0.4, "correction_for_the_hole's_images_already_included_eV": 2.72}}, {"line": "O 1s", "atom": "O3", "which_is": "O in HCOOH, bonded to H and C", "atoms_like_it_with_itself": 1, "bond_lengths_ang": {"H": [1.01], "C": [1.29]}, "hydrogen_bonds": ["donated to F, 1.55 Å from the H"], "height_over_the_clean_face's_outermost_heavy_atom_ang": 1.6, "binding_energy_eV": {"r²SCAN": 540.46, "HSE06": 540.56, "PBEsol": 540.29}, "shifts": [{"from": "the substrate's own line", "eV": {"r²SCAN": 3.29, "HSE06": 3.31, "PBEsol": 3.1}, "initial-state_part_in_r²SCAN_eV": 1.12, "final-state_part_in_r²SCAN_eV": 2.17}, {"from": "free HCOOH's O bonded to H and C", "eV": {"r²SCAN": -0.29, "HSE06": -0.19, "PBEsol": -0.48}, "initial-state_part_in_r²SCAN_eV": 1.21, "final-state_part_in_r²SCAN_eV": -1.5}], "in_r²SCAN": {"bader_charge_without_and_with_the_hole_e": [-1.24, -0.72], "species'_gain_of_bader_electrons_with_the_hole": 0.16, "correction_for_the_hole's_images_already_included_eV": 2.9}}, {"line": "Zn 2p3/2", "atom": "Zn4", "which_is": "surface Zn bonded to 3 F and O, and to O of the species", "atoms_like_it_with_itself": 1, "bond_lengths_ang": {"F": [1.96, 1.97, 2.16], "O": [2.06], "species O": [2.11]}, "height_over_the_clean_face's_outermost_heavy_atom_ang": -1.2, "binding_energy_eV": {"r²SCAN": 1028.37, "HSE06": 1028.61, "PBEsol": 1028.07}, "shifts": [{"from": "the substrate's own line", "eV": {"r²SCAN": 0.47, "HSE06": 0.47, "PBEsol": 0.37}, "initial-state_part_in_r²SCAN_eV": -0.51, "final-state_part_in_r²SCAN_eV": 0.98}], "in_r²SCAN": {"bader_charge_without_and_with_the_hole_e": [1.46, 2.08], "correction_for_the_hole's_images_already_included_eV": 2.58}}], "agreement_of_the_functionals": {"shifts_whose_sign_they_agree_on": 5, "shifts_whose_sign_they_disagree_on": 1, "their_mean_span": "0.23 eV, or 21% of the shifts' mean size"}, "clean_face's_top_atoms'_binding_energies_in_r²SCAN_eV": ["Zn bonded to 2 O and 2 F, 1.2 Å deep: 1028.17", "O bonded to 3 Zn, 1.8 Å deep: 536.53", "Zn bonded to 3 F and O, 1.4 Å deep: 1028.73", "Zn bonded to 3 O and F, 2.6 Å deep: 1027.94", "O bonded to 4 Zn, 2.6 Å deep: 536.99"], "structure": {"about": "In Å, with z along the outward normal. The atoms with lines are numbered, and the rest of the species and the slab's nearest atoms follow.", "cell_ang": [[12.903, 0.0, 0.0], [0.0, 10.392, 0.0], [0.0, 0.0, 25.0]], "atoms": ["O1 0.00 0.00 0.00", "C2 -0.05 -0.07 1.23", "O3 -0.44 -1.12 1.88", "Zn4 0.32 1.87 -0.91", "H -0.68 -1.87 1.25", "H 0.23 0.76 1.88", "F -0.99 -3.03 0.27", "F 2.14 1.89 -0.19", "F -1.09 2.48 0.34", "O -1.24 1.48 -2.20", "F 0.42 3.91 -1.65", "F 1.67 1.24 -2.64", "F 0.44 -1.52 -2.04", "Zn -1.30 -0.45 -2.26", "Zn -2.59 2.29 -0.87", "Zn 0.38 -3.34 -1.16", "Zn -2.60 -3.07 -0.97", "Zn 2.18 -0.69 -2.44", "O -2.82 -1.24 -1.46", "Zn 2.16 4.42 -2.41", "F 2.07 -3.44 -0.25", "Zn -1.24 2.05 -4.07", "Zn -1.33 4.66 -2.34"]}, "run_times": ["the ground state of a slab in VASP, in PBEsol and then r²SCAN and then HSE06, with its answer to a field (149 atoms): 3,938 s on 16 vCPUs (AMD EPYC).", "a core hole of a slab in VASP, in PBEsol and then r²SCAN and then HSE06, 4 runs (149 atoms): 3,217 to 6,642 s each on 16 vCPUs (AMD EPYC)."]}